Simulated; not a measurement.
{"conductor": "Ru (hcp)", "boundary": "(21-31) twin boundary", "disorientation_deg": 32, "guest": "W", "series": ["The resistance that guests add to the (21-31) twin boundary of Ru (hcp)", "The resistance that W adds to conductors' grain boundaries"], "method": "Landauer transmission at zero bias between two semi-infinite perfect crystals, from plane-wave PAW DFT in our DFT code, in r²SCAN, PBEsol and LAK (the meta-GGA of Lebeda, Aschebrock and Kümmel), all on one structure. The junction's potential comes from a slab of 108 atoms, with about 15 Å or more of each crystal, k-points that span 38 Å or more, a Gaussian smearing of 0.1 eV and no search for lower electronic states. Each crystal's potential comes from a bulk run of its own. The plane waves fade out smoothly around 450 eV in r²SCAN, 360 eV in PBEsol and 570 eV in LAK. The conductance per area, G, is averaged over the electrons' energies at 300 K, with the atoms at rest, and is summed over 519 inequivalent k-points in r²SCAN, which the program refined. With G₁ and G₂ the perfect crystals' ballistic conductances, the specific resistance is 1/G − (1/G₁ + 1/G₂)/2, a formula that takes the arriving electrons' directions to be randomised. 1 fΩ m² is 10⁻¹⁵ Ω m². Those sizes and methods are of the cell with 3.21 guests per nm². The clean boundary has the same cutoffs, in its own repeat.", "structure_found_by": "The clean boundary is flat, ordered and at 0 K. 1,665 trials on interatomic potentials, ranked by the learned potential PET-MAD, proposed its forms. r²SCAN relaxed the best in a periodic bicrystal, whose boundaries are about 12 Å apart, and this is the lowest that ended soundly, or the simplest that ties with it. It was then set between two perfect crystals at r²SCAN's lattice, which were held at the offset of that bicrystal's grains, and r²SCAN relaxed the 18 Å between them again, in a slab with about 7 Å or more of each. At 1.07 guests per nm², a learned potential proposed the guest's sites, r²SCAN relaxed 7 of them, and the lowest sound one was taken. Each denser cell starts from that site in a smaller repeat, with no new search, so it needn't be the lowest form at its coverage, and whether it would form wasn't calculated. Every cell was relaxed as a bicrystal with guests at one of its two boundaries, whose grains could part and slide, and then between perfect crystals as the clean one was. The guests are an ordered array, and not a random one. The dilute guest had no moment over 0.1 μB, so no cell has spin.", "tests": "On 15 ordered grain boundaries in 11 conductors, 25 Å of each crystal in the slab changed the resistance by at most 0.5%. Relaxing a region about 10 Å thicker around each of those boundaries changed its resistance by at most 2%. As a second code, SIESTA with TBtrans repeated 200 of our smaller ordered boundaries in PBEsol, on the same structures and by the same formula. Of those, 95 had a guest, and 183 were drawn at random. It gave no result on 2 more. Our DFT code's whole resistance differed from SIESTA's by a median 1.3%, and by at most 20%. In seven null tests, in which the guest was the host's own atom in a shaken supercell, the resistance came within 1.5% of the clean boundary's, and our margin for a real change is twice that. Without the refined run, what the guests add in the main method moved by a median 0.2% of the clean boundary's resistance, and by at most 3%, in 51 cells of 19 cases. A null test at copper's coherent twin was then 3.6% off, so without that run the margin is 7% at a boundary that reflects under a tenth.", "lab_check": "We found no usable measurement of what a known amount of an impurity adds to a boundary's resistance. On elemental metals' clean boundaries this method missed its lab check, as in earlier studies, since real polycrystals resisted up to several times as much.", "the_dilute_site": {"about": "In r²SCAN, PBEsol and RPBE, on r²SCAN's structures, scaled to each method's lattice, at a fixed length and at 0 K. A negative energy favours the boundary over the guest's lowest site in the bulk. In 20 tests, twice the area moved such an energy by about 0.04 eV on average (3 to 6% of the mean size), and by 0.2 eV at most. The lab check above isn't of these energies.", "sort": "in place of Ru", "distance_from_the_boundary's_plane_A": 0.58, "segregation_energy_eV": {"r²SCAN": -0.24, "PBEsol": -0.27, "RPBE": -0.21}}, "by_coverage": [{"guests_per_nm2": 1.07, "guests'_spacing_along_their_rows_and_between_those_A": [8.9, 10.5], "doubts": ["Some of these results are doubtful; see the notes after them."], "results": {"r²SCAN": {"specific_resistance_fOhm_m2": 0.792, "conductance_per_fOhm_m2": 0.6895, "perfect_crystal's_ballistic_conductance_per_fOhm_m2": 1.52, "percent_of_channels_reflected": 54.6, "program's_estimate_of_the_k_sum's_error_in_the_conductance_percent": 0.9}, "PBEsol": {"specific_resistance_fOhm_m2": 0.789, "conductance_per_fOhm_m2": 0.6892, "perfect_crystal's_ballistic_conductance_per_fOhm_m2": 1.51, "percent_of_channels_reflected": 54.4, "program's_estimate_of_the_k_sum's_error_in_the_conductance_percent": 0.9}, "LAK": {"specific_resistance_fOhm_m2": 0.805, "conductance_per_fOhm_m2": 0.6838, "perfect_crystal's_ballistic_conductance_per_fOhm_m2": 1.52, "percent_of_channels_reflected": 55.0, "program's_estimate_of_the_k_sum's_error_in_the_conductance_percent": 0.9}}, "clean_boundary's_specific_resistance_fOhm_m2": {"r²SCAN": 0.767, "PBEsol": 0.767, "LAK": 0.778}, "added_resistance_fOhm_m2": {"r²SCAN": 0.024, "PBEsol": 0.022, "LAK": 0.026}, "added_as_percent_of_the_clean": {"r²SCAN": 3, "PBEsol": 3, "LAK": 3}, "agreement": "The change is within our margin of 3% in some of the methods.", "in_r²SCAN": {"guest's_neighbours_within_1.25_times_its_shortest_bonds_A": {"Ru": [2.48, 2.54, 2.64, 2.67, 2.67, 2.72, 2.82, 2.88, 2.93, 3.04]}, "widening_over_the_clean_boundary_A": 0.02, "grains'_slide_from_the_start_A": 0.02, "largest_change_in_a_distance_under_3.5_A_from_the_start_A": 0.01, "guest's_Bader_charge_e": 0.93}, "notes_on_the_results": {"doubts": ["In r²SCAN and PBEsol and LAK this cell or the clean one lacks the second, refined self-consistent run, so their difference is less sure."]}}, {"guests_per_nm2": 3.21, "guests'_spacing_along_their_rows_and_between_those_A": [5.0, 6.2], "doubts": ["Some of these results are doubtful; see the notes after them."], "results": {"r²SCAN": {"specific_resistance_fOhm_m2": 0.847, "conductance_per_fOhm_m2": 0.6636, "perfect_crystal's_ballistic_conductance_per_fOhm_m2": 1.52, "percent_of_channels_reflected": 56.2, "program's_estimate_of_the_k_sum's_error_in_the_conductance_percent": 0.8}, "PBEsol": {"specific_resistance_fOhm_m2": 0.839, "conductance_per_fOhm_m2": 0.6654, "perfect_crystal's_ballistic_conductance_per_fOhm_m2": 1.51, "percent_of_channels_reflected": 55.8, "program's_estimate_of_the_k_sum's_error_in_the_conductance_percent": 0.8}, "LAK": {"specific_resistance_fOhm_m2": 0.866, "conductance_per_fOhm_m2": 0.6559, "perfect_crystal's_ballistic_conductance_per_fOhm_m2": 1.52, "percent_of_channels_reflected": 56.8, "program's_estimate_of_the_k_sum's_error_in_the_conductance_percent": 0.8}}, "clean_boundary's_specific_resistance_fOhm_m2": {"r²SCAN": 0.767, "PBEsol": 0.767, "LAK": 0.778}, "added_resistance_fOhm_m2": {"r²SCAN": 0.079, "PBEsol": 0.072, "LAK": 0.087}, "added_as_percent_of_the_clean": {"r²SCAN": 10, "PBEsol": 9, "LAK": 11}, "agreement": "All 3 methods with a value have it raise the resistance, by 9% to 11%.", "in_r²SCAN": {"guest's_neighbours_within_1.25_times_its_shortest_bonds_A": {"Ru": [2.48, 2.55, 2.64, 2.68, 2.68, 2.72, 2.83, 2.89, 2.96, 3.07]}, "widening_over_the_clean_boundary_A": 0.05, "grains'_slide_from_the_start_A": 0.08, "largest_change_in_a_distance_under_3.5_A_from_the_start_A": 0.06, "guest's_Bader_charge_e": 0.92}, "notes_on_the_results": {"doubts": ["In r²SCAN and PBEsol and LAK this cell or the clean one lacks the second, refined self-consistent run, so their difference is less sure."]}}], "the_boundary": {"about": "In r²SCAN, for the clean boundary in the periodic bicrystal. A bond joins atoms within 3.24 Å. An atom is disturbed if its neighbours lie, as a root mean square, over a tenth of the shortest bond from their places in either grain.", "lattice_constants_A": [2.704, 2.704, 4.262], "energy_J_m2": 1.965, "excess_volume_A3_per_A2": 0.3, "repeat's_area_A2": 31.1, "the_boundary's_plane_is": "no mirror or glide plane", "disturbed_atoms_per_nm2": 35.3, "net_bonds_missing_per_nm2": 22.5, "shortest_distances_A": {"bicrystal": {"Ru–Ru": 2.33}, "bulk": {"Ru–Ru": 2.64}}}, "structure_at_3.21_guests_per_nm2": {"guest's_place_among_the_atoms_between_counted_from_0": 20, "repeat_in_the_plane_A": [[5.0477, 0.0, 0.0], [-1.4262, 6.1701, 0.0]], "lower_crystal": {"fills_the_heights_below_A": 3.778, "vectors_A": [[5.0477, 0.0, 0.0], [-1.4262, 6.1701, 0.0], [1.4486, 2.1125, 0.8666]], "atoms_A": [["Ru", -0.528, 2.923, 6.017], ["Ru", -3.052, 2.627, 6.739]]}, "atoms_between_A": [["Ru", 1.271, 2.465, 4.139], ["Ru", 0.201, 4.871, 4.29], ["Ru", 2.724, 4.575, 5.012], ["Ru", 3.076, 0.807, 5.15], ["Ru", 0.549, 0.518, 5.869], ["Ru", -0.527, 2.926, 6.014], ["Ru", 1.999, 2.619, 6.727], ["Ru", 0.923, 5.036, 6.883], ["Ru", 3.448, 4.753, 7.632], ["Ru", 3.808, 0.981, 7.761], ["Ru", 1.277, 0.677, 8.474], ["Ru", 0.199, 3.102, 8.598], ["Ru", 2.751, 2.808, 9.288], ["Ru", 1.616, 5.179, 9.531], ["Ru", -0.914, 4.905, 10.267], ["Ru", 4.527, 1.123, 10.371], ["Ru", 2.011, 0.891, 11.003], ["Ru", 0.934, 3.216, 11.101], ["Ru", 3.373, 2.933, 11.892], ["Ru", 2.25, 5.451, 12.193], ["W", -0.499, 6.151, 13.039], ["Ru", 0.478, 3.678, 13.363], ["Ru", 4.11, 1.534, 14.069], ["Ru", 3.048, 3.948, 14.153], ["Ru", 1.56, 1.851, 14.906], ["Ru", 1.25, 5.623, 15.0], ["Ru", -1.287, 5.892, 15.744], ["Ru", -0.21, 3.505, 15.943], ["Ru", 2.326, 3.794, 16.642], ["Ru", 3.406, 1.391, 16.736], ["Ru", 0.885, 1.681, 17.476], ["Ru", 0.532, 5.449, 17.622], ["Ru", 3.053, 5.741, 18.344], ["Ru", 4.132, 3.326, 18.507], ["Ru", 1.604, 3.628, 19.232], ["Ru", 2.683, 1.218, 19.358], ["Ru", 0.159, 1.516, 20.091], ["Ru", -0.196, 5.276, 20.23], ["Ru", 2.33, 5.575, 20.949], ["Ru", 3.403, 3.166, 21.103]], "upper_crystal": {"fills_the_heights_above_A": 21.46, "vectors_A": [[-5.0477, 0.0, 0.0], [1.4262, -6.1701, 0.0], [-1.4486, -2.1125, 0.8666]], "atoms_A": [["Ru", 4.129, 3.329, 18.499], ["Ru", 6.653, 3.625, 19.221]]}}, "run_times": ["r²SCAN relaxation between two leads, in our DFT code (72 atoms): 11 s on one H200.", "r²SCAN relaxation of a bicrystal and its third vector, in our DFT code, 2 runs (168 atoms): 310 to 448 s each on 32 vCPUs (AMD EPYC 9755, Intel Xeon).", "r²SCAN relaxation between two leads, in our DFT code, 2 runs (72 to 216 atoms): 212 to 996 s each on 32 vCPUs (AMD EPYC 9755).", "r²SCAN transmission in our DFT code (324 atoms): 381 s on one H100.", "PBEsol transmission in our DFT code, 2 runs (108 to 324 atoms): 102 to 386 s each on one H100.", "LAK transmission in our DFT code (324 atoms): 475 s on one H100.", "r²SCAN transmission in our DFT code, 2 runs (108 atoms): 845 to 1,850 s each on 32 vCPUs (AMD EPYC, AMD EPYC 9755).", "LAK transmission in our DFT code, 2 runs (108 atoms): 2,725 to 3,341 s each on 32 vCPUs (AMD EPYC 9755, Intel Xeon).", "r²SCAN relaxation of a bicrystal and its third vector, in our DFT code, 2 runs (56 atoms): 125 to 231 s each on 16 vCPUs (Intel Xeon 6975P-C).", "PBEsol transmission in our DFT code (108 atoms): 1,996 s on 32 vCPUs (AMD EPYC 9755)."]}